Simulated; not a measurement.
{"formula": "CdS", "space_group": "P6_3mc", "property": "a first look at the phonon spectrum and its stability", "method": {"name": "harmonic phonons in a learned potential, starting from the crystal as relaxed in r²SCAN+rVV10", "program": "the learned potential PET-MAD", "settings": {"potential": "PET-MAD"}, "run_in": "PET-MAD", "by_quantity": ["standard entropy: PET-MAD, harmonic, on a structure that the potential relaxed and DFT didn't, at 298 K", "heat capacity: PET-MAD, harmonic, at constant volume, on a structure that the potential relaxed and DFT didn't, at 298 K", "highest phonon at Γ without LO–TO splitting: PET-MAD, harmonic, on a structure that the potential relaxed and DFT didn't"], "in_general": "The potential, and not DFT, relaxes the crystal. Force constants come from moving each atom in a supercell. A potential has no electric fields or spins, so the LO–TO splitting is missing. In PET-MAD, 14 of 217 non-magnetic crystals known at room temperature have imaginary modes, and nine in ten of the stable ones' entropies lie within 8% of measured ones (CRC Handbook; Robie and Hemingway, 1995). The potential gives the forces, and no DFT is run. Our own scripts relax the crystal, and find the force constants and frequencies at the calculated wavevectors. phonopy interpolates, and the scripts sum over its modes."}, "notes": ["Harmonic phonons in the learned potential PET-MAD, which learned r²SCAN, from moving each atom in a supercell at least 16 Å across. The potential itself relaxed the crystal, to 25.36 Å³ per atom, and every value here is for that structure, which DFT didn't relax. The potential has no electric fields, so a polar insulator's LO–TO splitting is missing, and the top of its spectrum may be too low.", "Dispersion: every mode's frequency in cm⁻¹ along three lines from Γ, in the reciprocal axes of the conventional cell, up to the wave that doubles the primitive cell. A point with * is interpolated."], "structure": {"cell": {"a": 4.146, "c": 6.731}, "sites": [["Cd", "2b", "1/3", "2/3", 0], ["S", "2b", "1/3", "2/3", 0.3773]], "relaxed_in": "r²SCAN+rVV10", "starting_structure": "a measured one from the Crystallography Open Database"}, "values": {"has_no_imaginary_phonon_by_a_learned_potential": true, "lowest_optical_phonon_at_Γ_(negative_if_imaginary)_by_a_learned_potential_in_cm⁻¹": 40, "highest_phonon_at_Γ_without_the_LO_shift_by_a_learned_potential_in_cm⁻¹": 301, "lowest_phonon_among_the_waves_that_double_the_cell_(negative_if_imaginary)_by_a_learned_potential_in_cm⁻¹": 33, "most_imaginary_phonon_(negative_or_0_if_there_is_none)_by_a_learned_potential_in_cm⁻¹": 0, "top_of_the_phonon_spectrum_by_a_learned_potential_in_cm⁻¹": 302, "mean_phonon_frequency_by_a_learned_potential_in_cm⁻¹": 172, "ratio_of_the_lowest_phonon_gap's_upper_edge_to_its_lower_(1_if_there_is_no_gap)_by_a_learned_potential": 1.54, "zero-point_energy_by_a_learned_potential_in_meV_per_atom": 31.9, "vibrational_entropy_at_298_K_by_a_learned_potential_in_J/(K·mol_of_atoms)": 36.7, "harmonic_heat_capacity_at_298_K_by_a_learned_potential_in_J/(K·mol_of_atoms)": 23.2}, "notes_on_the_results": {"notes": ["Stability: no mode is imaginary at the wavevectors that were calculated, and the interpolation finds none between them, though it can miss a weak instability to a uniform strain.", "At Γ the optical modes are at 40 (×2), 132, 217, 229 (×2), 245 (×2) and 301 cm⁻¹. The whole spectrum's top is 302 cm⁻¹.", "On the zone's boundary, where a wave doubles the cell, the lowest mode at each point is 33 cm⁻¹ at A, 39 cm⁻¹ at M and 48 cm⁻¹ at L. The softest has 81% of its kinetic energy on Cd and 19% on S, and moves the atoms mostly perpendicular to c. Cd moves furthest.", "Branches, with each element's share of their kinetic energy: 6 from 0 to 141 cm⁻¹ (89% Cd, 11% S); 6 from 217 to 302 cm⁻¹ (89% S, 11% Cd). The gap between them is 76 cm⁻¹ wide, and the frequency of its upper edge is 1.54 times that of its lower edge.", "The mean frequency is 172 cm⁻¹. By element it is 97 for Cd and 246 for S. At 298 K the root-mean-square displacement along one axis, averaged over all directions, is 0.138 Å for Cd and 0.122 Å for S.", "The zero-point energy is 31.9 meV per atom, and the vibrational free energy, with it, is −31 meV per atom at 298 K, −175 at 600 K and −425 at 1000 K. At 298 K the entropy is 36.7 and the heat capacity at constant volume 23.2 J/(K·mol of atoms), which is 93% of 3R. These leave out anharmonicity, thermal expansion and any part of the electrons or spins.", "Along (ζ, 0, 0), ζ = 0: 0 (×3), 40 (×2), 132, 218, 229 (×2), 245 (×2), 301; ζ = 1/8*: 17, 18, 42, 47, 57, 130, 220, 232, 249, 252, 257, 299; ζ = 1/4: 32, 37, 50, 70, 89, 130, 229, 238, 258, 274, 290, 293; ζ = 3/8*: 38, 52, 54, 70, 117, 136, 240, 244, 266, 281, 286, 302; ζ = 1/2: 39, 52, 58, 68, 127, 139, 247, 247, 269, 274, 290, 299.", "Along (ζ, ζ, 0), ζ = 0: as above; ζ = 1/6*: 41, 44, 60, 71, 95, 131, 232, 247, 262, 277, 288, 293; ζ = 1/4: 55, 58, 68, 69, 119, 133, 246, 261, 275, 275, 284, 296; ζ = 1/3*: 62, 63 (×2), 64, 129 (×2), 261 (×2), 270, 282 (×2), 293; ζ = 1/2: 39, 52, 58, 68, 127, 139, 247, 247, 269, 274, 290, 299.", "Along (0, 0, ζ), ζ = 0: as above; ζ = 1/8*: 10 (×2), 29, 40 (×2), 129, 229 (×2), 244 (×2), 245, 302; ζ = 1/4: 19 (×2), 39 (×2), 53, 124, 231 (×2), 243 (×2), 286, 298; ζ = 3/8*: 27 (×2), 37 (×2), 74, 114, 234 (×2), 240 (×2), 288, 299; ζ = 1/2: 33 (×4), 97 (×2), 237 (×4), 290 (×2)."]}, "run_times": {"this_calculation": ["The learned potential PET-MAD, relaxation, and finite-displacement phonons in a supercell (256 atoms, 24 displacements): 36 s on 4 vCPUs (AMD EPYC).", "phonopy, phonon spectrum and thermal properties from given force constants (4 atoms): 2 s on 4 vCPUs (AMD EPYC).", "phonopy, phonon dispersion from given force constants (4 atoms): 1 s on 4 vCPUs (AMD EPYC).", "Together these used 2.6 vCPU-minutes."]}}